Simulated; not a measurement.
{"film": "amorphous HfSiO₄", "guest": "Pt", "charge": "0", "method": "Plane-wave PAW DFT in our DFT code, at Γ, in fixed periodic cells with one added atom of the guest. Many starts were proposed by a learned potential, and r²SCAN found every structure here, with a cutoff of 330 eV, coarse grids and a held total spin. Energies are single points at those structures, with a free spin and the program's search for lower electronic states, in r²SCAN, r²SCAN+rVV10 and PBEsol at 570 eV, and in HSE06 and DD-PBE0 at 510 eV. (The cutoffs are smooth, and the program's warnings quote their upper ends, 10% higher.) Another method may prefer another site, spin or path than r²SCAN's. DD-PBE0 is PBE0 with 1/ε∞ of exact exchange, here 0.33. A full shell with a wide gap was tested for a magnetic state only in r²SCAN. There is no spin–orbit coupling, and no thermal or zero-point term. A cell's highest filled and lowest empty Kohn–Sham levels are given where they lie at the guest, shifted for its images, which can put them outside the gap.", "cells": "The film is modelled by 6 periodic cells, with no surface, which were chosen from 8 for a low energy, a wide gap and few dangling bonds. First the learned potential PET-MAD-S 1.6 quenched them from the melt at a median rate of about 70 K/ps, with springs to keep hot anions from pairing. r²SCAN, in an earlier build of our DFT code, then aged each by keeping whichever of over 100 local disturbances lowered it, and r²SCAN+rVV10 relaxed it to zero stress. This record uses 3 of them.", "check_against_measurements": "This film and charge haven't been checked. In the method's main check, which it missed, singly charged ions' barriers in SiO₂ and As₂Se₃ were about a quarter too low. Six looser comparisons were from 56% too low to 31% too high, and four disputed or doubtful measurements were missed by factors of 2 to 9.", "known_errors": "Cells' barriers scatter by a median 21% of their mean. A missed chain leaves a barrier too high, and a missed site too low. Searched twice as hard from another seed, 11 barriers under 2.8 eV moved by a mean of 7% (37% at worst). Higher ones are usually too high: 11 moved by a mean of 12% (39% at worst), mostly downwards. The RPA, at r²SCAN's structures, differed from 113 full shells' barriers by a mean of 4%, and VASP's r²SCAN from 14 barriers by 1%. In cells four times as large, 9 barriers at charge +1 moved by a mean of 1.4%, and 3 other saddles weren't found again. Real films have rarer and deeper traps, and other defects, than a few small cells do.", "film_alone": {"atoms_in_a_cell": {"Hf": 18, "O": 72, "Si": 18}, "density_g_per_cm3": 5.52, "r²SCAN_permittivity_at_Γ_as_a_median_of_three_cells": {"static": 8.7, "optical": 3.03}, "gap_at_Γ_eV": {"r²SCAN": 4.81, "r²SCAN+rVV10": 4.77, "PBEsol": 4.25, "HSE06": 5.96, "DD-PBE0": 7.52}}, "definitions": "A cell's barrier is the highest top on the lowest chain of hops found that takes the guest from its lowest site to a site at least 10 Å away, and counts from the lowest site. The search, in r²SCAN, pulled the guest from the low sites in many directions, ran elastic bands between some of them, converged the saddles that mattered, and relaxed to both sides of each. The other methods were run only at the first site and r²SCAN's one or two highest tops, so they can miss their own highest. It's that atom's own barrier, with no field and no other defect. The charge is the whole cell's, and the barrier has no correction for its images. The film's strain energy is that of its atoms as they stand, with the guest taken away, over the untouched film. Its lasting change compares the last site with the first, each emptied and relaxed. Two of the film's atoms count as bonded up to 0.33 Å over their covalent radii's sum, unless both are Si, Ge, B or P and they share two or more N, O or C neighbours. A bond is listed as broken or made only if their distance also changes by over 0.5 Å, and a metal's contacts with metals, Si or Ge aren't listed.", "this_charge's_mean_energy_over_the_stablest_at_mid-gap_eV": {"r²SCAN": 0.0, "HSE06": 0.0}, "mean_barrier_eV": {"r²SCAN": 2.13, "r²SCAN+rVV10": 2.17, "PBEsol": 2.22, "HSE06": 2.05, "DD-PBE0": 2.06}, "methods_spread_percent_of_r²SCAN's": 8, "methods_agree_on_the_cells'_order": true, "rates": {"about": "log₁₀ of the rate a second of such a move, from each method's mean barrier, with an assumed prefactor of 10¹³ a second, no field, and the film and the charge unchanged. An error of 0.2 eV is 1.5 powers of ten at 400 °C.", "100 °C": {"r²SCAN": -15.8, "r²SCAN+rVV10": -16.3, "PBEsol": -17.0, "HSE06": -14.7, "DD-PBE0": -14.8, "r²SCAN's_slowest_and_fastest_cells": [-19.3, -13.2]}, "400 °C": {"r²SCAN": -2.9, "r²SCAN+rVV10": -3.2, "PBEsol": -3.6, "HSE06": -2.3, "DD-PBE0": -2.4, "r²SCAN's_slowest_and_fastest_cells": [-4.9, -1.5]}}, "by_cell": {"cell 1": {"search": "270 pulls and 12 bands met 160 sites and 26 converged saddles, in 9,238 force calls, of which the last 3,812 gained little or nothing.", "barrier_eV": {"r²SCAN": 2.39, "r²SCAN+rVV10": 2.42, "PBEsol": 2.43, "HSE06": 2.24, "DD-PBE0": 2.22}, "r²SCAN": {"lowest_site": {"film's_bonds_changed": {"broken": {"Hf–O": 2, "Si–O": 1}, "made": {"Hf–O": 3}}, "neighbours_Å": "O 2.07, O 2.08, Hf 2.65, Hf 2.80", "guest's_Bader_charge_e": -0.03, "cell's_moment_μB": 0, "highest_filled_level": {"over_the_film's_valence_edge_eV": 0.82, "share_on_the_guest": 0.53}, "lowest_empty_level": {"over_the_film's_valence_edge_eV": 4.44, "share_on_the_guest": 0.28}, "film's_strain_energy_eV": 1.56, "atoms_within_3.6_Å_of_the_guest_xyz": "O -2.01 -0.45 0.18; O 1.98 0.51 -0.37; Hf -0.38 1.73 1.97; O 1.02 -2.50 -0.28; Hf 0.66 -2.12 1.71; O -0.68 -1.74 -2.20; O -1.84 2.18 0.48; Si -2.72 1.01 -0.25; O 1.21 0.34 2.70; Si 0.83 -2.29 -1.85; Si 2.34 0.29 -1.98; Hf 2.84 0.22 1.44; O -1.03 -1.29 2.76; O 1.86 -1.17 -2.41; O 1.15 2.75 1.49; O -2.78 1.13 -1.89"}, "highest_top": {"distance_from_the_lowest_site_Å": 3.1, "film's_bonds_changed_since_then": {"broken": {"Hf–O": 1}, "made": {"Hf–O": 1}}, "neighbours_Å": "O 1.96, O 2.55, Si 2.70", "guest's_Bader_charge_e": -0.03, "cell's_moment_μB": 0, "highest_filled_level": {"over_the_film's_valence_edge_eV": 1.92, "share_on_the_guest": 0.78}, "lowest_empty_level": {"over_the_film's_valence_edge_eV": 4.16, "share_on_the_guest": 0.42}, "film's_strain_energy_eV": 1.58, "atoms_within_3.6_Å_of_the_guest_xyz": "O 0.76 -1.49 1.02; O -1.66 1.70 0.93; O -2.37 -0.16 -1.12; Hf -1.14 -2.08 1.28; Si -2.63 0.52 0.32; O -0.78 0.27 -2.96; O -2.71 -0.54 1.56; O 2.67 1.74 -0.06; Si 2.33 -1.93 1.20; O 3.19 -0.79 0.47; Si -2.03 -0.70 -2.60; Si -1.53 1.56 2.58; O 1.97 1.01 -2.57; O -0.68 0.40 3.42; O 0.97 3.09 -1.39"}, "hops": [{"top_eV": 2.13, "neighbours_at_the_top_Å": "O 2.02, O 2.46, O 2.52, Hf 2.57", "next_site_eV": 1.1, "neighbours_there_Å": "O 2.01, O 2.10, Si 2.43, Si 2.51", "guest_moves_Å": 2.5, "film's_largest_move_Å": 0.7, "lesser_sites_passed": 2}, {"top_eV": 2.39, "neighbours_at_the_top_Å": "O 1.96, O 2.55, Si 2.70", "next_site_eV": 0.94, "neighbours_there_Å": "O 1.99, O 2.06, Hf 3.19", "guest_moves_Å": 2.2, "film's_largest_move_Å": 0.8, "lesser_sites_passed": 1}, {"top_eV": 1.84, "neighbours_at_the_top_Å": "O 2.04, O 2.49, O 2.53, Hf 2.63, Si 2.75, Hf 2.82", "next_site_eV": 1.09, "neighbours_there_Å": "O 2.04, O 2.18, O 2.56, Hf 2.71", "guest_moves_Å": 3.1, "film's_largest_move_Å": 0.9, "lesser_sites_passed": 2}, {"top_eV": 2.36, "neighbours_at_the_top_Å": "O 2.05, O 2.38, Hf 2.59", "next_site_eV": 1.12, "neighbours_there_Å": "O 1.96, O 2.13, Si 2.28", "guest_moves_Å": 3.6, "film's_largest_move_Å": 1.1, "lesser_sites_passed": 3}, {"top_eV": 2.11, "neighbours_at_the_top_Å": "O 2.01, O 2.28", "next_site_eV": 1.22, "neighbours_there_Å": "O 2.01, O 2.02, Si 2.33", "guest_moves_Å": 1.3, "film's_largest_move_Å": 0.7}, {"top_eV": 2.18, "neighbours_at_the_top_Å": "O 2.00, Si 2.31, O 2.42, O 2.52", "next_site_eV": 0.16, "neighbours_there_Å": "O 2.04, O 2.13, Hf 2.88", "guest_moves_Å": 3.1, "film's_largest_move_Å": 0.7}], "film's_bonds_changed_at_the_end": {"broken": {"Hf–O": 2}, "made": {"Hf–O": 3}}, "lasting_change_in_the_film_eV": 0.04}}, "cell 2": {"search": "344 pulls and 15 bands met 131 sites and 32 converged saddles, in 9,466 force calls, of which the last 3,918 gained little or nothing.", "barrier_eV": {"r²SCAN": 2.06, "r²SCAN+rVV10": 2.09, "PBEsol": 2.21, "HSE06": 2.06, "DD-PBE0": 2.1}, "r²SCAN": {"lowest_site": {"film's_bonds_changed": "none", "neighbours_Å": "O 1.97, O 2.04, Hf 3.09", "guest's_Bader_charge_e": 0.03, "cell's_moment_μB": 0, "highest_filled_level": {"over_the_film's_valence_edge_eV": 1.21, "share_on_the_guest": 0.68}, "film's_strain_energy_eV": 1.24, "atoms_within_3.6_Å_of_the_guest_xyz": "O 0.48 0.63 -1.80; O -0.99 -0.45 1.73; Hf -1.37 1.74 -1.50; Hf -2.41 -1.12 0.35; O 2.03 1.98 0.60; O -2.85 0.58 -0.62; O -1.77 2.48 0.50; Hf 0.28 2.91 0.98; Si -0.80 0.60 2.97; O -1.58 -2.84 -0.08; O 3.13 -0.96 -0.26; O 0.00 1.94 2.69; O 0.84 -3.20 -0.92; O -0.01 3.30 -0.97"}, "highest_top": {"distance_from_the_lowest_site_Å": 8.2, "film's_bonds_changed_since_then": {"broken": {"Hf–O": 1}}, "neighbours_Å": "O 2.07, O 2.53", "guest's_Bader_charge_e": -0.03, "cell's_moment_μB": 0, "highest_filled_level": {"over_the_film's_valence_edge_eV": 1.82, "share_on_the_guest": 0.79}, "lowest_empty_level": {"over_the_film's_valence_edge_eV": 4.26, "share_on_the_guest": 0.46}, "film's_strain_energy_eV": 0.75, "atoms_within_3.6_Å_of_the_guest_xyz": "O -0.21 1.06 1.76; O 1.55 -1.61 -1.18; O -1.93 -1.04 -1.57; Hf -2.15 1.65 0.72; O -2.53 -0.40 1.26; Hf -1.07 -0.74 2.68; O -0.47 -3.09 -0.08; O 0.66 -1.95 2.37; Hf -2.39 -2.09 0.01; Si 0.99 -3.08 -0.73; O -0.95 3.23 0.40; Si 3.12 -1.12 -1.01; O 3.20 0.44 -1.38; Si 0.51 1.83 3.05"}, "hops": [{"top_eV": 1.53, "neighbours_at_the_top_Å": "O 2.05, O 2.40, O 2.46", "next_site_eV": 0.95, "neighbours_there_Å": "O 2.03, O 2.09, O 2.56", "guest_moves_Å": 2.6, "film's_largest_move_Å": 0.3, "lesser_sites_passed": 1}, {"top_eV": 1.65, "neighbours_at_the_top_Å": "O 1.99", "next_site_eV": 0.48, "neighbours_there_Å": "O 2.05, O 2.08, Hf 2.70", "guest_moves_Å": 3.1, "film's_largest_move_Å": 0.5, "lesser_sites_passed": 1}, {"top_eV": 1.94, "neighbours_at_the_top_Å": "O 2.19, O 2.33, Si 2.48, O 2.55, Hf 2.88", "next_site_eV": 1.07, "neighbours_there_Å": "O 2.00, O 2.08, Si 2.40", "guest_moves_Å": 3.6, "film's_largest_move_Å": 0.6, "lesser_sites_passed": 2}, {"top_eV": 2.06, "neighbours_at_the_top_Å": "O 2.07, O 2.53", "next_site_eV": 1.2, "neighbours_there_Å": "O 2.03, O 2.12, Hf 3.10", "guest_moves_Å": 2.5, "film's_largest_move_Å": 0.5, "lesser_sites_passed": 1}, {"top_eV": 1.64, "neighbours_at_the_top_Å": "O 2.03, O 2.56, Hf 2.78", "next_site_eV": 0.99, "neighbours_there_Å": "O 2.06, O 2.11, Hf 2.63", "guest_moves_Å": 1.1, "film's_largest_move_Å": 0.6, "lesser_sites_passed": 1}, {"top_eV": 1.74, "top_is": "a site with next to no barrier beside it", "neighbours_at_the_top_Å": "O 2.16, O 2.17, Hf 2.56", "next_site_eV": 1.74, "neighbours_there_Å": "O 2.16, O 2.17, Hf 2.56", "guest_moves_Å": 1.0, "film's_largest_move_Å": 0.6}], "film's_bonds_changed_at_the_end": {"made": {"Hf–O": 1}}, "lasting_change_in_the_film_eV": 0.0}}, "cell 3": {"search": "4 paths that a learned potential proposed, 217 pulls and 15 bands met 101 sites and 32 converged saddles, in 7,808 force calls, of which the last 3,960 gained little or nothing.", "barrier_eV": {"r²SCAN": 1.94, "r²SCAN+rVV10": 1.99, "PBEsol": 2.02, "HSE06": 1.86, "DD-PBE0": 1.85}, "r²SCAN": {"lowest_site": {"film's_bonds_changed": "none", "neighbours_Å": "O 2.01, O 2.04", "guest's_Bader_charge_e": -0.07, "cell's_moment_μB": 0, "highest_filled_level": {"over_the_film's_valence_edge_eV": 1.18, "share_on_the_guest": 0.7}, "film's_strain_energy_eV": 0.9, "atoms_within_3.6_Å_of_the_guest_xyz": "O -1.67 -1.07 -0.33; O 1.80 0.94 -0.19; Hf 0.71 2.54 -1.08; Hf -2.39 0.67 -1.49; O -0.81 -0.22 -2.78; O 2.45 -1.65 0.35; Si 2.95 -0.15 0.39; Hf -0.80 -2.18 -1.90; O -0.10 -3.15 -0.05; Hf -2.77 -0.61 1.39; O 1.22 -2.08 -2.10; O -1.20 2.30 -1.89; O -3.31 0.84 0.24"}, "highest_top": {"distance_from_the_lowest_site_Å": 9.1, "film's_bonds_changed_since_then": "none", "neighbours_Å": "O 2.00, O 2.36", "guest's_Bader_charge_e": 0.0, "cell's_moment_μB": 0, "highest_filled_level": {"over_the_film's_valence_edge_eV": 2.75, "share_on_the_guest": 0.8}, "film's_strain_energy_eV": 0.64, "atoms_within_3.6_Å_of_the_guest_xyz": "O -0.13 -0.21 1.99; O 0.70 -1.23 -1.88; Hf -0.62 1.79 2.02; O 0.05 1.51 -2.36; O 2.77 -0.65 -0.28; O -1.93 2.37 0.67; Si 2.25 -1.54 -1.53; Hf -0.46 -0.27 -3.18; Si 0.93 -0.47 3.20; O -1.51 -2.90 1.09; O 0.89 2.91 1.82"}, "hops": [{"top_eV": 1.44, "neighbours_at_the_top_Å": "O 2.24, O 2.58, Hf 2.64", "next_site_eV": 0.99, "neighbours_there_Å": "O 2.10, O 2.14, Hf 3.22", "guest_moves_Å": 2.2, "film's_largest_move_Å": 0.7, "lesser_sites_passed": 1}, {"top_eV": 1.83, "neighbours_at_the_top_Å": "O 2.16, O 2.26, Hf 2.83", "next_site_eV": 1.16, "neighbours_there_Å": "O 2.02, O 2.08, Hf 2.55", "guest_moves_Å": 1.5, "film's_largest_move_Å": 0.9}, {"top_eV": 1.7, "neighbours_at_the_top_Å": "O 2.00, O 2.30, O 2.54, Hf 2.70", "next_site_eV": 0.61, "neighbours_there_Å": "O 2.02, O 2.02", "guest_moves_Å": 2.2, "film's_largest_move_Å": 0.9}, {"top_eV": 1.64, "neighbours_at_the_top_Å": "O 2.03, O 2.50, O 2.54, Hf 2.71", "next_site_eV": 0.56, "neighbours_there_Å": "O 2.06, O 2.09, Hf 2.66", "guest_moves_Å": 0.6, "film's_largest_move_Å": 1.6}, {"top_eV": 1.51, "neighbours_at_the_top_Å": "O 2.04, O 2.50, O 2.62, Hf 2.63", "next_site_eV": 0.57, "neighbours_there_Å": "O 2.01, O 2.03", "guest_moves_Å": 2.8, "film's_largest_move_Å": 1.4, "lesser_sites_passed": 3}, {"top_eV": 1.94, "neighbours_at_the_top_Å": "O 2.00, O 2.36", "next_site_eV": 0.88, "neighbours_there_Å": "O 2.05, O 2.26, Hf 2.56", "guest_moves_Å": 4.1, "film's_largest_move_Å": 0.3, "lesser_sites_passed": 3}], "film's_bonds_changed_at_the_end": "none", "lasting_change_in_the_film_eV": 0.0}}}, "run_times": ["further relaxations at one charge, in r²SCAN at the searches' cutoff, in our DFT code, 3 runs (109 atoms): 95 to 100 s each on one H100.", "a stretch of the search for hops, in r²SCAN at the searches' cutoff, in our DFT code, 4 runs (109 atoms): 466 to 1,252 s each on one H100.", "bands that could complete a lower chain, in r²SCAN at the searches' cutoff, in our DFT code, 3 runs (109 atoms): 31 to 48 s each on one H100.", "single points in r²SCAN, with the search for lower states, in our DFT code, 10 runs (108 to 109 atoms): 209 to 1,426 s each on 8 vCPUs (AMD EPYC 9755).", "single points in r²SCAN, then r²SCAN+rVV10, then PBEsol, with the search for lower states, in our DFT code, 9 runs (109 atoms): 249 to 1,217 s each on 8 vCPUs (AMD EPYC 9755).", "single points in HSE06, then DD-PBE0, with the search for lower states, in our DFT code, 9 runs (109 atoms): 41 to 67 s each on one H100.", "relaxations of the film with the guest taken out, in r²SCAN at the searches' cutoff, in our DFT code, 3 runs (108 atoms): 282 to 395 s each on 4 vCPUs (AMD EPYC 9755).", "searches for saddles and their ends with a learned potential, and not DFT, 2 runs (109 atoms): 317 to 345 s each on one shared H100.", "saddles from proposed paths, in r²SCAN at the searches' cutoff, in our DFT code (109 atoms): 93 s on one H100."]}